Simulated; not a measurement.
{"formula": "MgSbS2Cl", "space_group": "C2/m", "property": "electric field gradients and quadrupole couplings", "method": {"name": "r²SCAN+rVV10", "program": "dft", "known_error": "In our tests on 74 crystals, 83 quadrupole couplings of various elements lay typically 10% from the measured ones, and within 25% four times in five, though small ones can be far off."}, "notes": ["The gradients are for atoms at rest. Vzz is the tensor's principal value of largest size. A coupling is the size of eQVzz/h, for the isotope's tabulated quadrupole moment Q (Stone, IAEA, INDC(NDS)-0833, 2021). A site's number counts its element's sites in the structure's order.", "Spin–orbit coupling is left out, which can move the gradients at and beside Sb. In our tests it moved some heavy elements' by next to nothing, and Bi's in Bi₂Se₃ by over half.", "The remaining notes are on the crystal's structure and ground state.", "The gap in r²SCAN+rVV10 is typically 20 to 30% too narrow, by our tests."], "caution": "The crystal's structure or ground state is in some doubt; see the notes after the results.", "values": {"sites": {"Mg1": {"Vzz_1e21_V_per_m2": -0.67, "asymmetry": 0.28, "isotope": "25Mg", "quadrupole_coupling_size_MHz": 3.21, "highest_NQR_line_MHz": 0.949}, "Mg2": {"Vzz_1e21_V_per_m2": -0.42, "asymmetry": 0.2, "isotope": "25Mg", "quadrupole_coupling_size_MHz": 2.03, "highest_NQR_line_MHz": 0.603}, "Sb": {"Vzz_1e21_V_per_m2": -22.0, "asymmetry": 0.09, "isotope": "121Sb", "quadrupole_coupling_size_MHz": 289, "highest_NQR_line_MHz": 86.4}, "S1": {"Vzz_1e21_V_per_m2": -10.3, "asymmetry": 0.27, "isotope": "33S", "quadrupole_coupling_size_MHz": 17.4, "highest_NQR_line_MHz": 8.78}, "S2": {"Vzz_1e21_V_per_m2": 10.4, "asymmetry": 0.25, "isotope": "33S", "quadrupole_coupling_size_MHz": 17.5, "highest_NQR_line_MHz": 8.84}, "Cl": {"Vzz_1e21_V_per_m2": -4.49, "asymmetry": 0.71, "Vzz_axis": "at 83° to its shortest bond (to Mg)", "isotope": "35Cl", "quadrupole_coupling_size_MHz": 8.87, "highest_NQR_line_MHz": 4.79}}}, "structure": {"cell": {"a": 12.424, "b": 3.771, "c": 9.511, "beta": 89.71}, "sites": [["Mg", "2a", 0, 0, 0], ["Mg", "2c", 0, 0, 0.5], ["Sb", "4i", 0.2878, 0, 0.1959], ["S", "4i", 0.0756, 0, 0.7536], ["S", "4i", 0.3607, 0, 0.952], ["Cl", "4i", 0.3746, 0, 0.565]], "relaxed_in": "r²SCAN+rVV10", "starting_structure": "a calculated one, made by putting other elements into a structure from the Materials Project or the Crystallography Open Database and relaxing it with the learned potential PET-OMat"}, "ground_state": {"method": "r²SCAN+rVV10", "program": "dft", "energy_above_hull_meV_per_atom": 7, "magnetic_order": "none"}, "notes_on_the_results": {"notes": ["By Löwdin's projections, Cl's p orbital along the axis of Vzz holds 1.94 electrons, and the two across it 1.89 each on average. These counts move charge from anions to cations, so they compare only between sites with like neighbours, and to about 0.03 electron. In our tests an imbalance of under 0.2 electron followed the gradient poorly.", "The remaining notes are on the crystal's structure and ground state.", "The crystal lies 7 meV per atom above another structure of this formula, one built by analogy with a form of CdSbS₂Cl, in space group Pnma."]}, "run_times": {"this_property": ["r²SCAN+rVV10 single point with electric field gradients (10 atoms, 160 k-points): 15 s on 4 vCPUs (AMD EPYC).", "r²SCAN+rVV10 single point (10 atoms, 160 k-points): 14 s on 4 vCPUs (AMD EPYC).", "Together these used 1.9 vCPU-minutes."]}}